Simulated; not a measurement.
{"property": "how strain changes a hop's barrier", "host": "rock-salt MgO", "formula": "MgO", "defect": "an interstitial H", "symbol": "H_i", "method": "Plane-wave PAW DFT, in a supercell of 160 sites with one k-point away from Γ, Gaussian smearing of 0.01 eV and no symmetry, at 0 K and without vibrations, dispersion or spin–orbit coupling. The starts are the lowest form and the highest saddle of the lowest path for long-range travel that a search with elastic bands had found in r²SCAN, without strain and with an older build. r²SCAN relaxed the atoms to 0.005 eV/Å without strain, and to 0.01 at each strain of the series. The saddle, to twice those forces, came from a minimum-mode search that tested its curvature and order once but not its ends, and was mostly followed by relaxations across that mode and our own Newton steps along it. HSE06 and PBEsol each moved the atoms again, without strain. Each method has its own lattice and elastic constants, and its cutoff's middle is 570 eV in r²SCAN, 510 eV in HSE06 and 510 eV in PBEsol. Each relaxed cell was searched for lower electronic states. A strained one starts from the unstrained structure and magnetic order, so another form may come lower under strain. Dipoles come from the stress less the perfect supercell's, averaged over the defect's own symmetry. Charged formation energies have Kumagai and Oba's correction, with r²SCAN's static permittivity and its slope in the strain. Their dipoles take the band edge's own slope, in place of the program's estimated offset. A barrier is a plain difference of energies.", "known_error": "This kind missed its check against measurements. The main methods missed five measured migration volumes, all small, by 93% of their mean size on average. Only one was in a host with a gap, germanium, where r²SCAN has the right sign but over twice the size. No saddle's anisotropy was checked. A migration volume can depend on the supercell's size, mostly in oxides and Ge. In r²SCAN a larger supercell changed 13 of 77 migration volumes by over 10% and 0.5 Å³, with a median of 19% among those. Ten of them were among the 32 in oxides, and two among the five in Ge.", "definitions": "Strain and stress are positive in tension. The conventional cell's a lies along x and its b in the plane of x and y, and tensors are listed as xx, yy, zz, yz, xz and xy. The elastic dipole is minus the formation energy's slope in the strain, with the atoms' chemical potentials fixed. The relaxation volume is that energy's slope in the pressure, where 1 Å³ is 6.24 meV/GPa. It's the crystal's change of volume at a fixed number of sites. An atom's listed neighbours are only its nearest, and may leave out bonds that are over about a tenth longer. A charged defect's values depend on where its electrons go, and have the Fermi level tied to the valence band's top unless they name the conduction band. Where a strain splits either edge, dipoles and slopes take its mean. The barrier is the saddle's energy over the lowest form's, which needn't lie beside it, and leaves out the defect's formation. The migration dipole is the saddle's less the mean over the lowest form's orientations, and a positive migration volume means that pressure raises the barrier. Under biaxial strain the crystal is a film on the named plane with a free face, and under uniaxial stress a bar along the named direction with free sides, both by linear elasticity. Slopes are for the printed orientation under each equivalent plane or direction. The series takes at each sign the one that lowers the energy most, as if the defect could turn, and does so for the form and the saddle separately, so it gives the easiest copy of this hop, which needn't be enough for long-range travel. The barrier's slopes hold only while a strain splits the lowest form's orientations by less than kT.", "notes": ["This charge needn't be the stable one at a given Fermi level."], "host_crystal": {"space_group": "Fm-3m", "a_b_c_Å": {"r²SCAN": [4.204, 4.204, 4.204], "HSE06": [4.202, 4.202, 4.202], "PBEsol": [4.215, 4.215, 4.215]}, "volume_per_atom_Å3": {"r²SCAN": 9.29, "HSE06": 9.27, "PBEsol": 9.36}, "bulk_modulus_GPa": {"r²SCAN": 167, "HSE06": 167, "PBEsol": 157}, "elastic_constants_in_r²SCAN_GPa": {"C11": 310, "C12": 95, "C44": 157}, "band_gap_eV": {"r²SCAN": 5.69, "HSE06": 6.55, "PBEsol": 4.62}, "gap_under_pressure_meV_per_GPa": {"r²SCAN": 61.2, "HSE06": 64.5, "PBEsol": 61.0}}, "lowest_form": {"charge": -1, "net_spin_μB": 0, "structure_in_r²SCAN": {"point_group_within_0.1_Å": "-43m", "in_words": "One H lies between the sites, with 4 Mg at 1.76 Å and 4 O at 2.09 Å.", "nearest_atoms_Å": ["H 0.00 0.00 0.00", "Mg -1.02 1.02 -1.02", "Mg -1.02 -1.02 1.02", "Mg 1.02 1.02 1.02", "Mg 1.02 -1.02 -1.02", "O -1.21 1.21 1.21", "O -1.21 -1.21 -1.21", "O 1.21 1.21 -1.21", "O 1.21 -1.21 1.21"]}, "Bader_charges_and_volumes_in_r²SCAN": "H -0.82 e and 5.4 Å³; the perfect host's Mg +1.74 e and 4.4 Å³; the perfect host's O -1.74 e and 14.1 Å³", "elastic_dipole_eV": {"r²SCAN": [11.6, 11.6, 11.6, 0.0, 0.0, 0.0], "HSE06": [11.8, 11.8, 11.8, 0.0, 0.0, 0.0], "PBEsol": [11.1, 11.1, 11.1, 0.0, 0.0, 0.0]}, "relaxation_volume_Å3": {"r²SCAN": 11.1, "HSE06": 11.3, "PBEsol": 11.3}, "relaxation_volume_with_the_Fermi_level_at_the_conduction_band_Å3": {"r²SCAN": 1.3, "HSE06": 1.0, "PBEsol": 1.5}}, "saddle": {"charge": -1, "net_spin_μB": 0, "structure_in_r²SCAN": {"point_group_within_0.1_Å": "mmm", "in_words": "One H lies between the sites, with 2 Mg at 1.64 Å. The host's other largest moves are O by 0.49 Å and O by 0.49 Å.", "nearest_atoms_Å": ["H 0.00 0.00 0.00", "Mg 0.00 1.16 -1.15", "Mg 0.00 -1.16 1.15", "O 0.00 1.40 1.39", "O 0.00 -1.40 -1.39"]}, "Bader_charges_and_volumes_in_r²SCAN": "H -0.79 e and 6.3 Å³", "elastic_dipole_eV": {"r²SCAN": [4.4, 20.4, 20.4, 5.1, 0.0, 0.0], "HSE06": [4.8, 20.5, 20.5, 5.0, 0.0, 0.0], "PBEsol": [4.3, 19.3, 19.3, 4.3, 0.0, 0.0]}, "relaxation_volume_Å3": {"r²SCAN": 14.5, "HSE06": 14.7, "PBEsol": 14.6}, "relaxation_volume_with_the_Fermi_level_at_the_conduction_band_Å3": {"r²SCAN": 4.7, "HSE06": 4.3, "PBEsol": 4.8}}, "hop": {"largest_moves_between_its_ends": "H by (2.1, 0.0, 0.0) Å", "barrier_eV": {"r²SCAN": 0.92, "HSE06": 0.87, "PBEsol": 0.84}, "migration_dipole_eV": {"r²SCAN": [-7.2, 8.8, 8.8, 5.1, 0.0, 0.0], "HSE06": [-7.0, 8.7, 8.7, 5.0, 0.0, 0.0], "PBEsol": [-6.8, 8.2, 8.2, 4.3, 0.0, 0.0]}, "migration_volume_Å3": {"r²SCAN": 3.3, "HSE06": 3.3, "PBEsol": 3.3}, "slopes_of_the_barrier": {"meV_per_%_of_biaxial_strain": {"(0 0 1), (0 1 0)": {"r²SCAN": 38, "HSE06": 39, "PBEsol": 37}, "(1 0 0)": {"r²SCAN": -221, "HSE06": -218, "PBEsol": -206}}, "meV_per_%_of_strain_under_uniaxial_stress": {"[1 1 0], [1 -1 0], [1 0 -1], [1 0 1]": {"r²SCAN": 18, "HSE06": 18, "PBEsol": 17}, "[0 1 1]": {"r²SCAN": -158, "HSE06": -156, "PBEsol": -143}, "[0 1 -1]": {"r²SCAN": -51, "HSE06": -52, "PBEsol": -51}}}, "classical_rates_with_an_assumed_prefactor_of_1e13_per_s": {"at_400_°C": {"log10_of_hops_per_s": {"r²SCAN": 6.1, "HSE06": 6.5, "PBEsol": 6.7}, "factor_at_1_GPa_of_pressure": {"r²SCAN": 0.7, "HSE06": 0.7, "PBEsol": 0.7}, "range_of_the_methods_in_decades": 0.6}}}, "agreement_of_the_methods": "Each of the defect's volumes and slopes has 3 methods. Of the 10 that aren't close to zero, they agree on every sign, and their range is a median 6% of the largest size.", "series_in_r²SCAN": {"hydrostatic_pressure": {"volume_change_%": [-1.5, 0.0, 1.5], "pressure_GPa": [2.58, 0.0, -2.42], "lowest_form": {"mean_distance_from_H_to_its_4_nearest_Mg_Å": [1.755, 1.765, 1.776]}, "saddle": {"mean_distance_from_H_to_its_2_nearest_Mg_Å": [1.625, 1.636, 1.648]}, "barrier_eV": [0.976, 0.923, 0.872]}, "biaxial_strain_on_(0 0 1)_unless_another_is_named": {"strain_%": [-2.0, -1.0, 0.0, 1.0, 2.0], "stress_GPa": [-7.88, -3.7, 0.0, 3.26, 6.12], "volume_change_per_unit_strain": 1.39, "lowest_form": {"mean_distance_from_H_to_its_4_nearest_Mg_Å": [1.753, 1.757, 1.765, 1.777, 1.792]}, "saddle": {"plane": ["(0 0 1)", "(0 0 1)", null, "(1 0 0)", "(1 0 0)"], "mean_distance_from_H_to_its_2_nearest_Mg_Å": [1.627, 1.63, 1.636, 1.656, 1.677]}, "barrier_eV": [0.792, 0.871, 0.923, 0.723, 0.56]}, "uniaxial_stress_along_[1 1 0]_unless_another_is_named": {"strain_%": [-1.0, 0.0, 1.0], "stress_GPa": [-3.4, 0.0, 3.19], "volume_change_per_unit_strain": 0.66, "lowest_form": {"mean_distance_from_H_to_its_4_nearest_Mg_Å": [1.761, 1.765, 1.77]}, "saddle": {"direction": ["[1 1 0]", null, "[0 1 1]"], "mean_distance_from_H_to_its_2_nearest_Mg_Å": [1.633, 1.636, 1.639]}, "barrier_eV": [0.904, 0.923, 0.772]}}, "run_times": ["r²SCAN relaxation and search for lower states of the perfect supercell, in the DFT code (160 atoms): 104 s on 8 vCPUs (AMD EPYC).", "r²SCAN relaxation and search for lower states, in the DFT code (161 atoms): 103 s on 8 vCPUs (AMD EPYC).", "r²SCAN relaxations and searches for lower states under strain of the perfect supercell, in the DFT code, 5 runs (160 atoms): 140 to 279 s each on 8 vCPUs (AMD EPYC).", "r²SCAN relaxations and searches for lower states under strain, in the DFT code (161 atoms): 2,406 s on 8 vCPUs (Intel Xeon).", "r²SCAN saddle search and search for lower states, in the DFT code (161 atoms): 451 s on 8 vCPUs (AMD EPYC).", "r²SCAN saddle searches and searches for lower states under strain, in the DFT code (161 atoms): 2,923 s on 8 vCPUs (Intel Xeon).", "HSE06 relaxation and search for lower states of the perfect supercell, in the DFT code (160 atoms): 27 s on one H100.", "HSE06 relaxation and search for lower states, in the DFT code (161 atoms): 1,524 s on 16 vCPUs (Intel Xeon).", "HSE06 saddle search and search for lower states, in the DFT code (161 atoms): 597 s on 16 vCPUs (AMD EPYC).", "PBEsol relaxation and search for lower states of the perfect supercell, in the DFT code (160 atoms): 60 s on 8 vCPUs (AMD EPYC).", "PBEsol relaxation and search for lower states, in the DFT code (161 atoms): 260 s on 8 vCPUs (Intel Xeon).", "PBEsol saddle search and search for lower states, in the DFT code (161 atoms): 89 s on 8 vCPUs (Intel Xeon)."]}